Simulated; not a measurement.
{"material": "I4/mmm ZrAl₃(001) on P-6m2 MoP(10-10)", "family": "joints between two conductors", "design": {"substrate": "MoP", "film": "ZrAl3", "fit": 1}, "method": "One abrupt interface between two stoichiometric slabs in vacuum, at 0 K, with the film strained to the substrate. Indices are on the axes of each space group's standard setting. Each crystal was relaxed beforehand in r²SCAN+rVV10 in VASP. The learned potential PET-MAD ranked its faces and endings, and with D3 chose the arrangement, and but for magnetic metals and some other magnets set the film's thinning and inner displacements and each slab's far face, which DFT holds as they are. r²SCAN+rVV10 in our DFT code (PAW, 480 eV, dipole correction) relaxed up to 6 Å on each side of the interface, and the same atoms of each slab alone, for up to three pairs of endings. The values are those of the pair with the highest work of separation less the cost of its two cuts, which is the potential's less what the bare slabs gain in DFT.", "check_against_measurements": {"summary": "The works were compared with published values for 30 pairs. The 6 pairs of solid elements, whose values rest on estimated surface energies, were 0.27 J/m² off (root mean square), but the 24 of a metal on a carbide, nitride or boride, mostly measured as liquid drops and then raised by 28% (the median by which the solid metals' calculated surface energies exceed their liquids' measured surface tensions), were 1.3 J/m² too high on average, and their differences hardly beat predicting none (1.15 against 1.26 J/m²). The work functions of 41 faces, nearly all of elements, were 0.31 eV off, and 0.11 eV too low on average. Works between other compounds, and the distance, are unchecked. About a fifth of the library was added after this comparison: most of its magnets, ordered alloys and semimetals, every crystal of over 24 atoms, and those with Pr, Nd or a noble gas.", "properties": {"work of separation": {"bar": "missed, with an error in a change of 1.18 J/m², against a bar of 0.45 and 1.44 for predicting no change", "least_change_taken_as_resolved": "1.45 J/m²"}, "contact potential": {"bar": "missed, with an error in a change of 0.41 eV, against a bar of 0.30 and 0.82 for predicting no change", "least_change_taken_as_resolved": "0.45 eV"}}}, "warnings": ["Nothing tests how far the two crystals would react in time, or whether this interface could be grown. Other faces, endings or oxygen contents can give very different values."], "substrate": {"formula": "MoP", "space_group": "P-6m2", "lattice_lengths_A": [3.229, 3.229, 3.18], "face": "(10-10)", "cells_in_the_ending": 1, "outer_planes_before_relaxing": "P, Mo at 0.9 Å, P at 2.8 Å", "on_the_relaxed_bare_face": "each element's outermost atom lies at a depth of 0.0 Å for P and 1.0 Å for Mo", "bare_work_function_eV": 5.42}, "film": {"formula": "ZrAl3", "space_group": "I4/mmm", "lattice_lengths_A": [3.994, 3.994, 17.179], "face": "(001)", "cells_in_the_ending": 1, "outer_planes_before_relaxing": "ZrAl, Al₂ at 2.2 Å", "on_the_relaxed_bare_face": "each element's outermost atom lies at a depth of 0.0 Å for Al and 0.2 Å for Zr", "note": "The lattice lengths are the unstrained crystal's, and the bare levels the strained film's.", "bare_work_function_eV": 4.25}, "fit": "5 cells of ZrAl₃(001) on 8 of MoP(10-10), with [120] along [1-213], in 82.2 Å² and 160 atoms; the film is strained by +2.3% and +0.7% in the plane and −0.9% along its normal", "values": {"work_of_separation_J_per_m2": 2.91, "shortest_distance_across_A": 2.43, "contact_potential_eV": -1.17}, "standard_errors": {}, "definitions": {"work_of_separation_J_per_m2": "The energy to part the interface into two relaxed slabs, with the film still strained.", "shortest_distance_across_A": "The shortest distance between an atom of the substrate and one of the film.", "contact_potential_eV": "The film's work function less the substrate's, on the bare faces that join."}, "search": ["the learned potential PET-MAD, with D3's dispersion, relaxed 32 placings of 2 pairs of endings, and has a work of separation of 3.19 J/m² for this one", "MoP ends, before relaxing and in one cell of its face, in P, Mo at 0.9 Å, P at 2.8 Å", "ZrAl₃ ends, before relaxing and in one cell of its face, in ZrAl, Al₂ at 2.2 Å"], "other_endings": ["in the same DFT with ZrAl₃ ending in Al₂, ZrAl at 2.2 Å, which ranks 0.37 J/m² behind: contact potential −1.14 eV and work of separation 2.56 J/m², with a bare work function of 4.29 eV for ZrAl₃ and Al–P nearest across (its joined cell's furthest atom, of Al, moved 0.29 Å)"], "bonding": "shortest distance across 2.43 Å (Al–P, the film's atom first); contacts within 1.17 times their covalent radii and 0.7 Å of both atoms' shortest: Al–P 4.9 per nm² at 2.43–2.44 Å, Zr–P 14.6 per nm² at 2.48–2.94 Å, Al–Mo 1.2 per nm² at 2.83 Å, Zr–Mo 1.2 per nm² at 3.01 Å", "structure": {"cell_A": [[6.36, 6.458, 0.0], [-6.36, 6.458, 0.0], [0.0, 0.0, 43.2]], "symbols": "Mo P Mo P Mo P Mo P Mo P Mo P Mo P Mo P Mo P Mo P Mo P Mo P Mo P Mo P Mo P Mo P Mo P Mo P Mo P Mo P Mo P Mo P Mo P Mo P Mo P Mo P Mo P Mo P Mo P Mo P Mo P Mo P Mo P Mo P Mo P Mo P Mo P Mo P Mo P Mo P Al Al Al Zr Al Al Zr Al Al Al Al Zr Al Al Zr Al Al Al Al Zr Al Al Zr Al Al Al Al Zr Al Al Zr Al Al Al Al Zr Al Al Zr Al Al Al Al Zr Al Al Zr Al Al Al Al Zr Al Al Zr Al Al Al Al Zr Al Al Zr Al Al Al Al Zr Al Al Zr Al Al Al Al Zr Al Al Zr Al", "substrate_atoms": 80, "positions_from_the_learned_potential_A": [[-3.18, 6.46, 7.26], [-1.59, 4.84, 7.96], [-3.18, 4.84, 9.87], [-1.59, 3.23, 10.79], [-3.18, 6.46, 12.66], [-1.59, 4.84, 13.59], [-3.18, 4.84, 15.44], [-1.61, 3.22, 16.4], [3.18, 9.68, 18.26], [-1.5, 4.85, 19.13], [-3.18, 9.69, 7.26], [-1.59, 8.07, 7.96], [-3.18, 8.07, 9.87], [-1.59, 6.46, 10.79], [-3.18, 9.69, 12.66], [-1.59, 8.07, 13.59], [-3.18, 8.08, 15.44], [-1.62, 6.46, 16.31], [-3.18, 6.42, 18.18], [-1.59, 7.99, 19.13], [-0.0, 3.23, 7.26], [-4.77, 8.07, 7.96], [-0.0, 1.61, 9.87], [-4.77, 6.46, 10.79], [0.0, 3.23, 12.66], [1.59, 1.61, 13.59], [0.0, 1.62, 15.45], [-4.77, 6.46, 16.36], [0.0, 12.91, 18.19], [1.53, 1.6, 19.25], [-0.0, 6.46, 7.26], [1.59, 4.84, 7.96], [-0.0, 4.84, 9.87], [1.59, 3.23, 10.79], [0.0, 6.46, 12.66], [1.59, 4.84, 13.59], [0.0, 4.83, 15.44], [1.6, 3.23, 16.38], [0.03, 3.23, 18.19], [1.59, 4.93, 19.13], [-0.0, 9.69, 7.26], [1.59, 8.07, 7.96], [-0.0, 8.07, 9.87], [1.59, 6.46, 10.79], [0.0, 9.69, 12.66], [1.59, 8.07, 13.59], [0.0, 8.08, 15.44], [1.62, 6.46, 16.32], [-0.0, 6.46, 18.07], [1.49, 8.07, 19.13], [-0.0, 12.91, 7.26], [1.59, 11.3, 7.96], [-0.0, 11.3, 9.87], [1.59, 9.69, 10.79], [0.0, 12.92, 12.66], [-4.77, 4.84, 13.59], [0.0, 11.29, 15.45], [1.61, 9.69, 16.4], [-0.02, 9.69, 18.18], [-4.79, 4.89, 19.27], [3.18, 6.46, 7.26], [-1.59, 11.3, 7.96], [3.18, 4.84, 9.87], [-1.59, 9.69, 10.79], [3.18, 6.46, 12.66], [4.77, 4.84, 13.59], [3.19, 4.83, 15.44], [-1.6, 9.69, 16.38], [-3.18, 9.69, 18.23], [-1.54, 11.31, 19.25], [3.18, 9.69, 7.26], [4.77, 8.07, 7.96], [3.18, 8.07, 9.87], [4.77, 6.46, 10.79], [3.18, 9.69, 12.66], [-1.59, 1.61, 13.59], [3.19, 8.08, 15.45], [4.77, 6.45, 16.36], [3.18, 6.49, 18.18], [4.78, 8.02, 19.27], [0.63, 1.93, 35.94], [4.46, 7.1, 35.94], [-2.55, 5.16, 33.87], [-1.27, 2.58, 33.77], [4.45, 7.1, 31.75], [0.64, 1.93, 31.75], [-1.27, 2.58, 29.76], [0.0, 12.91, 29.63], [4.46, 7.1, 27.52], [0.64, 1.94, 27.51], [-1.27, 2.58, 25.47], [-6.35, 6.45, 25.33], [3.18, 9.68, 23.37], [-0.6, 4.58, 23.22], [-2.76, 5.05, 21.26], [-1.19, 2.67, 21.44], [-1.91, 7.1, 35.94], [-4.45, 5.81, 35.94], [1.27, 3.87, 33.87], [-3.82, 7.74, 33.77], [-4.45, 5.81, 31.75], [-1.91, 7.1, 31.75], [-3.81, 7.74, 29.76], [-2.54, 5.16, 29.63], [-4.45, 5.81, 27.52], [-1.9, 7.1, 27.51], [-3.81, 7.74, 25.47], [-2.51, 5.17, 25.26], [0.65, 1.88, 23.34], [-3.17, 9.68, 23.35], [1.37, 3.61, 21.25], [-3.68, 7.65, 21.4], [-0.64, 10.98, 35.94], [-3.18, 9.68, 35.94], [2.54, 7.75, 33.87], [3.82, 5.16, 33.77], [-3.18, 9.68, 31.75], [-0.64, 10.97, 31.75], [3.82, 5.16, 29.76], [-1.27, 9.04, 29.63], [-3.18, 9.68, 27.52], [-0.63, 10.98, 27.51], [3.82, 5.16, 25.46], [-1.26, 9.01, 25.26], [1.84, 5.84, 23.21], [4.5, 7.1, 23.34], [2.76, 7.86, 21.26], [3.69, 5.25, 21.4], [3.18, 9.68, 35.94], [0.64, 8.39, 35.94], [-0.0, 12.91, 33.87], [1.27, 10.33, 33.77], [0.63, 8.39, 31.75], [3.18, 9.68, 31.75], [1.27, 10.33, 29.76], [2.55, 7.75, 29.63], [0.64, 8.39, 27.52], [-3.17, 3.23, 27.51], [1.28, 10.33, 25.47], [2.53, 7.74, 25.26], [-0.64, 11.03, 23.34], [-4.49, 5.81, 23.34], [0.0, 12.91, 21.19], [1.2, 10.24, 21.44], [1.91, 5.81, 35.94], [-0.63, 4.52, 35.94], [-1.27, 9.04, 33.87], [0.0, 6.45, 33.77], [-0.64, 4.52, 31.75], [1.91, 5.81, 31.75], [0.0, 6.45, 29.76], [1.27, 3.87, 29.63], [-0.63, 4.52, 27.52], [1.91, 5.81, 27.51], [0.01, 6.45, 25.43], [1.27, 3.89, 25.26], [-1.83, 7.07, 23.21], [0.61, 8.33, 23.22], [-1.36, 9.29, 21.24], [-0.0, 6.45, 20.88]], "relaxed_positions_A": [[-3.18, 6.46, 7.26], [-1.59, 4.84, 7.96], [-3.18, 4.84, 9.87], [-1.59, 3.23, 10.79], [-3.18, 6.46, 12.66], [-1.59, 4.84, 13.59], [-3.18, 4.83, 15.45], [-1.61, 3.23, 16.42], [3.18, 9.69, 18.29], [-1.49, 4.87, 19.14], [-3.18, 9.69, 7.26], [-1.59, 8.07, 7.96], [-3.18, 8.07, 9.87], [-1.59, 6.46, 10.79], [-3.18, 9.69, 12.66], [-1.59, 8.07, 13.59], [-3.18, 8.09, 15.45], [-1.61, 6.46, 16.31], [-3.18, 6.44, 18.21], [-1.57, 7.98, 19.15], [-0.0, 3.23, 7.26], [-4.77, 8.07, 7.96], [-0.0, 1.61, 9.87], [-4.77, 6.46, 10.79], [0.0, 3.23, 12.66], [1.59, 1.61, 13.59], [-0.0, 1.62, 15.45], [-4.77, 6.46, 16.36], [0.0, 12.92, 18.2], [1.54, 1.6, 19.27], [-0.0, 6.46, 7.26], [1.59, 4.84, 7.96], [-0.0, 4.84, 9.87], [1.59, 3.23, 10.79], [0.0, 6.46, 12.66], [1.59, 4.84, 13.59], [-0.0, 4.83, 15.44], [1.59, 3.23, 16.4], [0.02, 3.23, 18.23], [1.57, 4.93, 19.15], [-0.0, 9.69, 7.26], [1.59, 8.07, 7.96], [-0.0, 8.07, 9.87], [1.59, 6.46, 10.79], [0.0, 9.69, 12.66], [1.59, 8.07, 13.59], [0.0, 8.09, 15.44], [1.61, 6.46, 16.31], [0.0, 6.46, 18.08], [1.49, 8.04, 19.15], [-0.0, 12.91, 7.26], [1.59, 11.3, 7.96], [-0.0, 11.3, 9.87], [1.59, 9.69, 10.79], [0.0, 12.92, 12.66], [-4.77, 4.84, 13.59], [0.0, 11.29, 15.45], [1.61, 9.69, 16.42], [-0.02, 9.69, 18.23], [-4.77, 4.9, 19.29], [3.18, 6.46, 7.26], [-1.59, 11.3, 7.96], [3.18, 4.84, 9.87], [-1.59, 9.69, 10.79], [3.18, 6.46, 12.66], [4.77, 4.84, 13.59], [3.18, 4.83, 15.45], [-1.59, 9.69, 16.4], [-3.18, 9.69, 18.26], [-1.54, 11.32, 19.27], [3.18, 9.69, 7.26], [4.77, 8.07, 7.96], [3.18, 8.07, 9.87], [4.77, 6.46, 10.79], [3.18, 9.69, 12.66], [-1.59, 1.61, 13.59], [3.18, 8.08, 15.45], [4.77, 6.45, 16.36], [3.18, 6.48, 18.21], [4.77, 8.02, 19.29], [0.63, 1.93, 36.0], [4.45, 7.1, 35.99], [-2.55, 5.16, 33.93], [-1.27, 2.58, 33.82], [4.45, 7.1, 31.81], [0.63, 1.93, 31.81], [-1.27, 2.58, 29.81], [0.0, 12.91, 29.68], [4.45, 7.1, 27.57], [0.64, 1.94, 27.57], [-1.27, 2.58, 25.47], [-6.36, 6.45, 25.38], [3.18, 9.68, 23.38], [-0.6, 4.59, 23.25], [-2.73, 5.06, 21.28], [-1.19, 2.66, 21.43], [-1.91, 7.1, 36.0], [-4.45, 5.81, 35.99], [1.27, 3.87, 33.93], [-3.82, 7.75, 33.82], [-4.46, 5.81, 31.81], [-1.91, 7.1, 31.81], [-3.81, 7.75, 29.81], [-2.54, 5.16, 29.68], [-4.45, 5.81, 27.57], [-1.9, 7.1, 27.57], [-3.81, 7.75, 25.47], [-2.53, 5.17, 25.3], [0.64, 1.88, 23.36], [-3.18, 9.68, 23.37], [1.37, 3.66, 21.28], [-3.71, 7.66, 21.39], [-0.64, 10.98, 36.0], [-3.18, 9.68, 35.99], [2.54, 7.75, 33.93], [3.82, 5.16, 33.82], [-3.18, 9.68, 31.81], [-0.64, 10.98, 31.81], [3.82, 5.16, 29.81], [-1.27, 9.04, 29.68], [-3.18, 9.68, 27.57], [-0.63, 10.98, 27.57], [3.81, 5.16, 25.47], [-1.26, 9.03, 25.3], [1.83, 5.85, 23.25], [4.5, 7.09, 23.36], [2.74, 7.85, 21.28], [3.72, 5.25, 21.4], [3.18, 9.68, 36.0], [0.64, 8.39, 35.99], [-0.0, 12.91, 33.93], [1.27, 10.33, 33.82], [0.63, 8.39, 31.81], [3.18, 9.68, 31.81], [1.27, 10.33, 29.81], [2.54, 7.75, 29.68], [0.64, 8.39, 27.57], [-3.18, 3.23, 27.57], [1.28, 10.33, 25.47], [2.54, 7.74, 25.3], [-0.63, 11.03, 23.36], [-4.49, 5.82, 23.36], [0.0, 12.91, 21.21], [1.19, 10.25, 21.43], [1.9, 5.81, 36.0], [-0.63, 4.52, 35.99], [-1.28, 9.04, 33.93], [-0.0, 6.45, 33.82], [-0.64, 4.52, 31.81], [1.91, 5.81, 31.81], [0.0, 6.45, 29.81], [1.27, 3.87, 29.68], [-0.63, 4.52, 27.57], [1.91, 5.81, 27.57], [0.0, 6.45, 25.41], [1.27, 3.88, 25.3], [-1.82, 7.06, 23.25], [0.61, 8.32, 23.25], [-1.36, 9.25, 21.28], [0.0, 6.45, 20.92]], "largest_force_eV_per_A": 0.026}, "run_times": ["structure search with the learned potential PET-MAD and D3 (160 atoms): 244 s on 16 vCPUs (AMD EPYC).", "r²SCAN+rVV10 relaxation of a slab in our DFT code, 5 runs (80 to 160 atoms): 46 to 256 s each on 16 vCPUs (AMD EPYC, Intel Xeon).", "r²SCAN+rVV10 single point of a slab in our DFT code, 5 runs (80 to 160 atoms): 65 to 372 s each on 16 vCPUs (AMD EPYC, Intel Xeon)."]}